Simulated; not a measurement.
{"formula": "Ba6Au2AsI3", "space_group": "C2/m", "property": "orbital make-up of the electronic states", "method": {"name": "r²SCAN+rVV10, with Löwdin's projections of the states", "program": "our DFT code", "known_error": "In our tests on 61 crystals, our DFT code and VASP agreed within 0.05 eV on a centre and 1 point on a share nine times in ten, but another choice of orbitals often changes a share by 10 to 60% of itself, and typically moves a centre by 0.1 eV, or by 0.3 for an early metal's d and 0.7 for a metal's p."}, "notes": ["Our DFT code projects the states on free atoms' orbitals, made orthogonal by Löwdin's method, and our own script averages over energy, so counts and shares are approximate.", "A shell's centre is the mean energy of the middle 80% of its filled states, over all its element's atoms, and its marks are the means around their 10% and 90% points. Its count includes its share of the bonds, so a formally empty shell has one too.", "Energies are from the valence-band top, and states are counted down to −12 eV, or −17 for Ba 5p, As 4s, As 4p and I 5p. A shell may have gaps between its marks, so its centre is a mean and needn't be a level. Weight in a distant band can pull a mark far out, and the centre too.", "The shares of the highest filled and the lowest empty state are means over any states that are degenerate with them. Those within 0.3 eV can differ, since a flatter band nearby can outweigh that state.", "The rest of the states lies in shells that aren't named, such as most elements' outer s, or in no orbital, as between the atoms. Most metals' empty p shells aren't projected on, so their neighbours' counts and shares take in part of that weight.", "The empty d shell of Ba is projected on for the shares, and not for the counts.", "The d shell of Ba is wide enough to take in part of the neighbours' states, so its weight in the filled states can be too high.", "These states are calculated without spin–orbit coupling, which would split Au 5d, Ba 5p and I 5p.", "The remaining notes are on the crystal's structure and ground state.", "With spin–orbit coupling a gap in r²SCAN+rVV10 is usually too narrow, so it needn't be nearer the real one than the gap without.", "r²SCAN+rVV10 can choose the wrong magnetic order, or give one to a crystal that really has none."], "caution": "The crystal's structure or ground state is in some doubt; see the notes after the results.", "structure": {"cell": {"a": 8.156, "b": 14.363, "c": 8.824, "beta": 107.19}, "sites": [["Ba", "4i", 0.2528, 0, 0.7837], ["Ba", "8j", 0.2401, 0.163, 0.2069], ["Au", "4g", 0, 0.3345, 0], ["As", "2a", 0, 0, 0], ["I", "2d", 0, 0.5, 0.5], ["I", "4h", 0, 0.1678, 0.5]], "relaxed_in": "r²SCAN+rVV10", "starting_structure": "a calculated one from the Alexandria database"}, "values": {"filled_shells": {"Ba 5p": {"electrons_per_atom": 6.0, "centre_eV": -14.42, "lower_mark_eV": -14.7, "upper_mark_eV": -14.1}, "Au 5d": {"electrons_per_atom": 9.8, "centre_eV": -4.65, "lower_mark_eV": -4.8, "upper_mark_eV": -4.5}, "As 4s": {"electrons_per_atom": 1.8, "centre_eV": -9.78, "lower_mark_eV": -11.1, "upper_mark_eV": -9.8}, "As 4p": {"electrons_per_atom": 5.0, "centre_eV": -1.89, "lower_mark_eV": -2.4, "upper_mark_eV": -1.7}, "I 5p": {"electrons_per_atom": 5.7, "centre_eV": -4.93, "lower_mark_eV": -5.4, "upper_mark_eV": -4.4}}, "shares_within_0.3_eV_of_the_valence_band_top_percent": {"Ba 5d": 66, "As 4p": 3, "I 5p": 2, "the rest": 28}, "shares_within_0.3_eV_of_the_conduction_band_bottom_percent": {"Ba 5d": 71, "As 4p": 2, "I 5p": 1, "Au 5d": 1, "the rest": 24}, "shares_of_the_highest_filled_state_percent": {"Ba 5d": 68, "As 4p": 3, "I 5p": 3, "Au 5d": 1, "the rest": 26}, "shares_of_the_lowest_empty_state_percent": {"Ba 5d": 62, "As 4p": 7, "I 5p": 1, "the rest": 30}}, "ground_state": {"method": "r²SCAN+rVV10", "program": "our DFT code", "energy_above_hull_meV_per_atom": 43, "magnetic_order": "antiferromagnetic"}, "notes_on_the_results": {"notes": ["The highest energy at which Ba 5p holds most of the states is −13.96 eV, and the next band begins 4.15 eV above that.", "The remaining notes are on the crystal's structure and ground state.", "In r²SCAN+rVV10, a gap as narrow as this crystal's is often half the real one, or less."]}, "run_times": {"this_property": ["Our DFT code, r²SCAN+rVV10 single point with density of states, 2 runs (24 atoms, 48 k-points, 196-point k-mesh for the density of states, spin-polarised): 3.4 to 8.9 min each on 16 vCPUs.", "Of these, the runs added for the analysis of the shells (methods run: r²SCAN+rVV10) used 2.4 vCPU-hours.", "Of these, the runs added for the analysis of the band edges (methods run: r²SCAN+rVV10) used 54 vCPU-minutes.", "A calculation may also rest on runs that weren't added for it."]}}